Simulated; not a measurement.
{"material": "amorphous SiO₂/largely crystalline HfO₂ with an oxide layer of 75% In and 25% Ca", "family": "dipole layers between amorphous silica and largely crystalline hafnia", "design": {"dopant": "Ca", "codopant": "In", "share": 75}, "added_cations_1e14_per_cm2": {"Ca": 1.81, "In": 5.44}, "method": "Learned potentials made this structure. NEP89 quenched the two films, and PET-MAD relaxed them, and then, with every mass set to 25 u, melted the middle of the stack at 5000 K, held it at 3200 K for 4.5 ps, cooled it to 1400 K in 9 ps and then to 100 K, and relaxed it. r²SCAN at 500 eV (PAW, Γ point, dipole correction) then relaxed it for up to 12 steps, towards 0.12 eV/Å. Atoms tagged 0 stayed where the potentials put them, and those tagged 2 moved as one body. The undoped stacks' and crystalline oxides' values were calculated beforehand in the DFT code, with the same PAW files. A threshold shift is the vacuum step of a blank, which is the same stack with a layer of HfO₂, less this stack's.", "check_against_measurements": "This method missed its check: for six elements, differences between mean shifts were 0.32 V off, where 0.25 was allowed and predicting no change gives 0.44. That supports a large change's direction, and not its size. The other quantities are unchecked. No measured shift was compared for Ca. No measured shift was compared for In.", "limits": "There is no silicon channel, gate metal or fixed charge, and the layer was put at the interface by hand. The potentials have no explicit long-range electrostatics. PET-MAD's energies favour large dipoles more than r²SCAN's do, so it probably exaggerates differences between layers. The slab's free faces can set its gap. The melt's height is fixed by an assumed volume for each oxide, which the added thickness mostly repeats.", "note": "This is one small glass. Its step scatters from glass to glass by 0.6 to 1.2 V, depending on the layer, so only the mean of many is a prediction. A state's shares are as the DFT code divides it among the atoms, and another division would give other shares.", "zero_of_the_shifts": "The blank only adds HfO₂ to HfO₂, which should shift nothing, yet its vacuum step lies 0.26 ± 0.05 V from that of the stack with no layer, for an unknown cause. So the zero of these shifts is unsure by about that much, and those from the blank were mostly more negative than the measured ones.", "threshold_shift_of_all_cells_V": {"mean": -0.485, "standard_error": 0.079, "cells": 127, "mean_from_the_stack_with_no_layer": -0.219}, "r2SCAN": {"vacuum_step_hafnia_less_silica_eV": -0.994, "slab_gap_eV": 2.904, "highest_filled_state_shares": {"Si": 0.0, "O": 0.95, "Hf": 0.01, "In": 0.03, "Ca": 0.0}, "lowest_empty_state_shares": {"Si": 0.03, "O": 0.55, "Hf": 0.03, "In": 0.38, "Ca": 0.01}, "threshold_shift_V": -0.611, "largest_force_left_eV_per_angstrom": 0.113, "dopants": {"Ca": {"effective_coordination_number": 6.06, "oxygen_bond_angstrom": 2.373, "share_of_its_oxygens_on_Si": 0.15, "share_of_its_oxygens_on_Hf": 0.85}, "In": {"effective_coordination_number": 4.24, "oxygen_bond_angstrom": 2.112, "share_of_its_oxygens_on_Si": 0.44, "share_of_its_oxygens_on_Hf": 0.56}}, "Si_O_Si_bridges": 44, "oxygens_on_one_Si": 8, "O_O_bonds": 0}, "structure_from_the_learned_potentials": {"cell_angstrom": [10.5, 10.5, 29.0], "elements": "Si Si O O Si O O Si O Si Si Si O O O O Si Si O O O O Si O O O O O Si O Si O O O O O Si O Si O Si O O O O O O O O O Si O Si Si Si Si O Si O O O O O Si Si O O O O O O Si O Hf O Hf O O O O O O O O O Hf O Hf Hf O O O O O O Hf Hf O Hf Hf O O O O O O Hf Hf O Hf Hf Hf O O Hf O Hf O O Hf O Hf O O Hf Hf O Hf O O O O O O Hf O O O O Hf O Hf O O O O O In O Ca In In O O In Ca In O O In O O O", "tags": "0110000100011010001011010101101001010110101110000001011100011110110101012221211111212112122112121111211222211121222122222222121122211122112211111111111111111111111", "positions_angstrom": [[4.136, 7.156, 6.392], [9.888, 7.029, 14.924], [7.743, 2.943, 11.174], [8.192, 3.64, 8.71], [0.783, 10.255, 6.044], [3.46, 0.611, 9.076], [5.888, 6.121, 8.61], [3.597, 7.482, 13.49], [10.328, 5.417, 7.989], [1.398, 2.364, 6.537], [1.23, 7.497, 5.963], [5.732, 8.077, 11.726], [8.814, 9.702, 11.142], [1.045, 3.868, 6.113], [2.904, 2.709, 10.368], [9.166, 0.664, 8.909], [3.33, 0.616, 7.468], [4.938, 7.411, 9.007], [5.178, 7.26, 13.059], [4.761, 0.127, 6.929], [5.589, 10.496, 16.403], [9.827, 5.764, 13.829], [5.347, 4.935, 7.588], [3.203, 0.414, 11.746], [4.253, 4.158, 8.497], [0.509, 6.718, 16.07], [7.31, 9.97, 7.145], [1.361, 6.633, 9.918], [8.806, 8.137, 10.844], [4.71, 5.647, 6.273], [8.802, 3.677, 10.223], [0.608, 2.029, 7.918], [0.932, 1.259, 5.408], [1.114, 0.71, 10.176], [3.703, 7.352, 7.951], [3.379, 5.204, 10.735], [5.804, 9.42, 7.213], [6.647, 4.594, 13.181], [10.0, 5.783, 12.208], [8.168, 1.87, 6.763], [10.494, 1.504, 9.32], [9.794, 10.191, 6.64], [6.636, 1.921, 13.022], [5.498, 9.668, 12.185], [2.586, 7.141, 12.292], [0.265, 6.257, 5.52], [1.03, 7.616, 7.592], [5.348, 8.243, 6.145], [2.071, 10.156, 7.062], [5.714, 8.797, 8.717], [7.937, 3.423, 7.137], [10.145, 2.796, 10.214], [8.584, 0.428, 7.387], [2.672, 1.108, 10.385], [4.021, 3.858, 10.129], [2.105, 6.032, 11.211], [6.418, 3.913, 6.96], [10.377, 4.962, 6.426], [2.784, 7.264, 5.535], [4.672, 7.588, 10.584], [7.222, 7.705, 11.226], [9.093, 5.053, 11.05], [1.842, 8.96, 17.957], [0.256, 6.779, 8.757], [4.184, 10.406, 12.939], [5.284, 3.495, 11.094], [2.973, 2.084, 6.839], [9.433, 7.6, 9.382], [0.846, 8.879, 5.193], [9.785, 7.348, 11.876], [8.918, 4.305, 6.182], [6.523, 3.342, 12.181], [3.414, 0.198, 23.743], [10.034, 7.196, 22.28], [5.9, 1.947, 21.98], [8.441, 5.54, 19.648], [5.898, 5.446, 21.987], [4.506, 7.162, 20.137], [8.295, 7.0, 15.395], [7.062, 8.917, 17.978], [9.81, 8.942, 18.118], [10.178, 8.514, 14.376], [0.649, 8.944, 21.987], [4.254, 1.819, 17.913], [0.647, 5.447, 21.993], [0.522, 7.173, 18.302], [7.552, 10.33, 14.571], [2.121, 1.947, 23.372], [5.77, 0.201, 18.466], [8.663, 3.695, 23.748], [8.624, 1.952, 21.784], [1.762, 1.762, 18.007], [9.794, 0.131, 20.156], [3.377, 1.954, 21.788], [7.228, 7.232, 19.855], [10.034, 3.696, 22.277], [3.082, 2.006, 19.689], [5.862, 7.046, 16.251], [2.721, 2.104, 16.286], [8.43, 1.792, 19.617], [5.899, 8.945, 21.984], [1.912, 0.325, 15.643], [9.269, 3.659, 20.018], [3.375, 8.944, 21.791], [3.412, 3.696, 23.746], [8.621, 5.445, 21.791], [2.12, 5.445, 23.376], [3.107, 8.892, 19.69], [1.946, 7.195, 19.85], [8.417, 8.891, 19.629], [2.12, 8.945, 23.375], [0.543, 0.106, 18.511], [8.663, 0.199, 23.738], [8.661, 7.196, 23.75], [7.369, 8.945, 23.372], [9.781, 7.229, 20.119], [10.037, 0.197, 22.271], [6.222, 3.695, 23.798], [3.372, 5.445, 21.79], [7.371, 1.947, 23.368], [3.412, 7.195, 23.745], [4.787, 0.197, 22.273], [6.224, 0.198, 23.798], [0.972, 3.695, 23.804], [3.078, 5.399, 19.649], [7.369, 5.445, 23.375], [7.27, 0.071, 19.872], [5.433, 3.696, 17.821], [0.974, 0.197, 23.798], [0.971, 7.198, 23.807], [6.221, 7.197, 23.8], [4.408, 5.541, 18.106], [4.513, 0.23, 20.094], [1.96, 3.682, 19.828], [4.783, 3.696, 22.272], [8.623, 8.942, 21.79], [6.556, 3.466, 16.011], [1.837, 5.58, 17.967], [0.649, 1.948, 21.984], [4.784, 7.194, 22.274], [6.742, 2.136, 18.522], [5.762, 7.074, 18.429], [1.977, 0.163, 19.948], [9.651, 5.665, 18.131], [9.98, 1.201, 13.255], [3.942, 3.777, 16.249], [3.243, 6.851, 14.919], [8.195, 0.449, 12.633], [4.344, 1.018, 14.087], [3.414, 9.078, 16.194], [6.773, 5.417, 15.099], [0.421, 10.377, 14.34], [6.851, 5.118, 18.45], [3.458, 9.119, 13.732], [2.348, 5.302, 15.974], [0.332, 3.671, 18.093], [7.087, 8.782, 15.858], [1.362, 3.455, 15.917], [0.993, 5.168, 11.999], [6.212, 1.51, 15.05], [4.51, 8.855, 18.215], [9.653, 1.585, 18.078], [4.536, 3.632, 19.959]]}, "structure_after_r2SCAN": {"cell_angstrom": [10.5, 10.5, 29.0], "elements": "Si Si O O Si O O Si O Si Si Si O O O O Si Si O O O O Si O O O O O Si O Si O O O O O Si O Si O Si O O O O O O O O O Si O Si Si Si Si O Si O O O O O Si Si O O O O O O Si O Hf O Hf O O O O O O O O O Hf O Hf Hf O O O O O O Hf Hf O Hf Hf O O O O O O Hf Hf O Hf Hf Hf O O Hf O Hf O O Hf O Hf O O Hf Hf O Hf O O O O O O Hf O O O O Hf O Hf O O O O O In O Ca In In O O In Ca In O O In O O O", "tags": "0110000100011010001011010101101001010110101110000001011100011110110101012221211111212112122112121111211222211121222122222222121122211122112211111111111111111111111", "positions_angstrom": [[4.136, 7.156, 6.392], [9.713, 6.622, 14.794], [7.69, 2.624, 11.125], [8.192, 3.64, 8.71], [0.783, 10.255, 6.044], [3.46, 0.611, 9.076], [5.888, 6.121, 8.61], [3.516, 7.166, 13.401], [10.328, 5.417, 7.989], [1.398, 2.364, 6.537], [1.23, 7.497, 5.963], [5.666, 7.909, 11.738], [8.732, 9.544, 11.043], [1.045, 3.868, 6.113], [2.835, 2.631, 10.376], [9.166, 0.664, 8.909], [3.33, 0.616, 7.468], [4.938, 7.411, 9.007], [5.105, 6.995, 12.989], [4.761, 0.127, 6.929], [5.423, 9.864, 16.063], [9.673, 5.408, 13.668], [5.347, 4.935, 7.588], [3.163, 0.254, 11.705], [4.253, 4.158, 8.497], [0.383, 6.241, 15.845], [7.31, 9.97, 7.145], [1.381, 6.6, 9.869], [8.736, 7.977, 10.805], [4.71, 5.647, 6.273], [8.718, 3.496, 10.229], [0.608, 2.029, 7.918], [0.932, 1.259, 5.408], [1.091, 0.619, 10.147], [3.703, 7.352, 7.951], [3.346, 5.076, 10.738], [5.804, 9.42, 7.213], [6.565, 4.278, 13.074], [9.881, 5.57, 12.087], [8.168, 1.87, 6.763], [10.506, 1.472, 9.313], [9.794, 10.191, 6.64], [6.306, 1.606, 12.853], [5.416, 9.479, 12.254], [2.459, 6.93, 12.235], [0.265, 6.257, 5.52], [1.03, 7.616, 7.592], [5.348, 8.243, 6.145], [2.071, 10.156, 7.062], [5.714, 8.797, 8.717], [7.937, 3.423, 7.137], [10.125, 2.733, 10.23], [8.584, 0.428, 7.387], [2.639, 1.022, 10.387], [3.971, 3.756, 10.08], [2.017, 5.857, 11.134], [6.418, 3.913, 6.96], [10.377, 4.962, 6.426], [2.784, 7.264, 5.535], [4.6, 7.543, 10.564], [7.154, 7.552, 11.226], [8.864, 4.888, 11.025], [1.538, 8.306, 17.646], [0.256, 6.779, 8.757], [4.019, 10.15, 12.941], [5.27, 3.322, 10.93], [2.973, 2.084, 6.839], [9.394, 7.52, 9.341], [0.846, 8.879, 5.193], [9.717, 7.151, 11.801], [8.918, 4.305, 6.182], [6.406, 3.051, 12.074], [3.079, -0.484, 23.365], [9.699, 6.513, 21.902], [5.565, 1.264, 21.602], [8.158, 4.883, 19.268], [5.563, 4.763, 21.609], [4.192, 6.511, 19.776], [8.144, 6.53, 15.294], [6.769, 8.313, 17.676], [9.511, 8.29, 17.744], [9.936, 8.126, 14.308], [0.314, 8.262, 21.609], [3.988, 1.143, 17.528], [0.312, 4.764, 21.615], [0.23, 6.522, 17.969], [7.532, 9.97, 14.39], [1.786, 1.264, 22.994], [5.489, -0.439, 18.147], [8.328, 3.012, 23.37], [8.289, 1.269, 21.406], [1.491, 1.131, 17.603], [9.502, -0.519, 19.761], [3.042, 1.271, 21.41], [6.942, 6.584, 19.493], [9.699, 3.014, 21.898], [2.761, 1.331, 19.295], [5.681, 6.482, 15.975], [2.544, 1.488, 15.864], [8.156, 1.132, 19.232], [5.564, 8.263, 21.606], [1.536, -0.244, 15.362], [8.979, 2.992, 19.626], [3.04, 8.262, 21.413], [3.077, 3.013, 23.368], [8.286, 4.763, 21.413], [1.785, 4.762, 22.998], [2.797, 8.236, 19.341], [1.644, 6.528, 19.513], [8.128, 8.249, 19.267], [1.785, 8.262, 22.997], [0.261, -0.532, 18.103], [8.328, -0.484, 23.36], [8.326, 6.514, 23.372], [7.034, 8.262, 22.994], [9.473, 6.554, 19.747], [9.702, -0.486, 21.893], [5.887, 3.012, 23.419], [3.036, 4.763, 21.412], [7.036, 1.264, 22.99], [3.076, 6.513, 23.366], [4.452, -0.486, 21.895], [5.889, -0.484, 23.419], [0.636, 3.012, 23.425], [2.764, 4.74, 19.295], [7.034, 4.762, 22.996], [6.973, -0.566, 19.548], [5.152, 3.077, 17.542], [0.639, -0.485, 23.42], [0.636, 6.516, 23.429], [5.886, 6.514, 23.422], [4.084, 4.95, 17.726], [4.194, -0.432, 19.734], [1.665, 3.009, 19.466], [4.448, 3.013, 21.894], [8.288, 8.26, 21.411], [6.449, 2.935, 15.823], [1.518, 4.888, 17.646], [0.314, 1.265, 21.606], [4.449, 6.511, 21.896], [6.456, 1.49, 18.185], [5.469, 6.468, 18.091], [1.661, -0.479, 19.572], [9.34, 5.01, 17.729], [9.691, 1.054, 13.148], [3.8, 3.169, 15.934], [3.099, 6.441, 14.764], [7.949, 0.317, 12.409], [4.044, 0.735, 14.15], [3.012, 8.536, 15.96], [6.69, 4.904, 15.031], [-0.163, 10.077, 14.258], [6.538, 4.503, 18.113], [3.362, 8.8, 13.64], [2.3, 4.737, 15.734], [0.058, 3.013, 17.644], [6.9, 8.289, 15.562], [1.255, 2.91, 15.497], [0.857, 4.954, 11.785], [6.101, 1.043, 14.945], [4.21, 8.233, 17.868], [9.336, 0.903, 17.647], [4.239, 2.984, 19.568]]}, "run_times": ["melt and quench of 2 cells with the learned potential PET-MAD, 64 runs (163 atoms): 2,152 to 5,158 s each on 4 vCPUs (AMD EPYC, Intel Xeon).", "r²SCAN relaxation, 127 runs (163 atoms): 127 to 1,056 s each on 16 vCPUs (AMD EPYC, Intel Xeon).", "HSE06 single point, 4 runs (163 atoms): 449 to 488 s each on 16 vCPUs (AMD EPYC)."]}